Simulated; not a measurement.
{"material": "amorphous SiO₂/largely crystalline HfO₂ with an oxide layer of 75% Ga and 25% Ba", "family": "dipole layers between amorphous silica and largely crystalline hafnia", "design": {"dopant": "Ga", "codopant": "Ba", "share": 25}, "added_cations_1e14_per_cm2": {"Ba": 1.81, "Ga": 5.44}, "method": "Learned potentials made this structure. NEP89 quenched the two films, and PET-MAD relaxed them, and then, with every mass set to 25 u, melted the middle of the stack at 5000 K, held it at 3200 K for 4.5 ps, cooled it to 1400 K in 9 ps and then to 100 K, and relaxed it. r²SCAN at 500 eV (PAW, Γ point, dipole correction) then relaxed it for up to 12 steps, towards 0.12 eV/Å. Atoms tagged 0 stayed where the potentials put them, and those tagged 2 moved as one body. The undoped stacks' and crystalline oxides' values were calculated beforehand in the DFT code, with the same PAW files. A threshold shift is the vacuum step of a blank, which is the same stack with a layer of HfO₂, less this stack's.", "check_against_measurements": "This method missed its check: for six elements, differences between mean shifts were 0.32 V off, where 0.25 was allowed and predicting no change gives 0.44. That supports a large change's direction, and not its size. The other quantities are unchecked. No measured shift was compared for Ba. No measured shift was compared for Ga.", "limits": "There is no silicon channel, gate metal or fixed charge, and the layer was put at the interface by hand. The potentials have no explicit long-range electrostatics. PET-MAD's energies favour large dipoles more than r²SCAN's do, so it probably exaggerates differences between layers. The slab's free faces can set its gap. The melt's height is fixed by an assumed volume for each oxide, which the added thickness mostly repeats.", "note": "This is one small glass. Its step scatters from glass to glass by 0.6 to 1.2 V, depending on the layer, so only the mean of many is a prediction. A state's shares are as the DFT code divides it among the atoms, and another division would give other shares.", "zero_of_the_shifts": "The blank only adds HfO₂ to HfO₂, which should shift nothing, yet its vacuum step lies 0.26 ± 0.05 V from that of the stack with no layer, for an unknown cause. So the zero of these shifts is unsure by about that much, and those from the blank were mostly more negative than the measured ones.", "threshold_shift_of_all_cells_V": {"mean": -0.39, "standard_error": 0.079, "cells": 128, "mean_from_the_stack_with_no_layer": -0.126}, "r2SCAN": {"vacuum_step_hafnia_less_silica_eV": -1.474, "slab_gap_eV": 4.256, "highest_filled_state_shares": {"O": 0.95, "Si": 0.0, "Hf": 0.05, "Ga": 0.0, "Ba": 0.0}, "lowest_empty_state_shares": {"O": 0.51, "Si": 0.04, "Hf": 0.26, "Ga": 0.16, "Ba": 0.02}, "threshold_shift_V": 0.372, "largest_force_left_eV_per_angstrom": 0.094, "dopants": {"Ba": {"effective_coordination_number": 5.06, "oxygen_bond_angstrom": 2.772, "share_of_its_oxygens_on_Si": 0.5, "share_of_its_oxygens_on_Hf": 0.4}, "Ga": {"effective_coordination_number": 4.16, "oxygen_bond_angstrom": 1.876, "share_of_its_oxygens_on_Si": 0.4, "share_of_its_oxygens_on_Hf": 0.64}}, "Si_O_Si_bridges": 42, "oxygens_on_one_Si": 12, "O_O_bonds": 0}, "structure_from_the_learned_potentials": {"cell_angstrom": [10.5, 10.5, 29.0], "elements": "O Si O Si O O Si Si O Si O Si O O O O Si O O O O Si Si O O O Si O O O O O Si O O O O Si O O O O Si O O Si Si Si O O O Si O O Si O O O O O O Si Si O O O O O Si Si Si Si O O O O O Hf O Hf O Hf O O O O Hf O O O Hf O O O Hf Hf O O O O O Hf O O O Hf O O O O O Hf Hf Hf Hf Hf Hf O O Hf O O O O Hf Hf O Hf O O Hf O Hf O O O O Hf Hf Hf O O O O Ga O Ba O O O Ga O Ga Ga O O O Ga O O Ga O Ba", "tags": "1100011110000011101010000110011010101000100101000000110010011111111111001212111211112212122112111112212212221221121221222122121222221111221212111111111111111111111", "positions_angstrom": [[2.708, 0.242, 13.1], [9.435, 1.606, 11.427], [5.775, 4.204, 5.746], [0.482, 7.724, 6.39], [7.397, 4.171, 7.756], [2.782, 3.791, 10.204], [5.369, 10.124, 11.169], [4.706, 6.718, 12.584], [6.172, 3.336, 12.334], [7.151, 4.893, 6.31], [1.87, 5.605, 8.625], [2.647, 4.184, 8.635], [4.549, 8.046, 6.648], [10.038, 4.964, 7.621], [6.91, 2.595, 9.83], [3.147, 3.281, 12.768], [6.492, 6.521, 10.047], [0.224, 9.252, 5.845], [7.706, 7.586, 9.789], [6.677, 8.81, 7.76], [5.875, 9.765, 12.772], [1.114, 0.074, 6.298], [10.056, 5.0, 5.99], [2.691, 8.866, 8.551], [0.391, 0.531, 7.666], [0.409, 1.541, 12.233], [2.774, 4.422, 11.712], [0.072, 7.45, 7.965], [1.223, 1.496, 5.517], [10.274, 5.943, 10.14], [0.415, 9.664, 13.118], [8.544, 4.627, 5.486], [2.607, 8.914, 10.171], [0.797, 4.043, 5.51], [4.803, 1.104, 11.294], [3.434, 2.932, 5.801], [6.614, 9.952, 10.128], [5.918, 7.465, 7.279], [4.088, 4.281, 7.9], [10.306, 6.548, 5.508], [5.419, 6.009, 13.892], [8.363, 1.619, 7.851], [0.286, 5.98, 8.646], [8.727, 3.082, 11.599], [2.669, 10.062, 6.351], [7.194, 3.548, 11.118], [9.507, 0.617, 8.474], [7.537, 9.067, 9.106], [5.611, 6.534, 8.571], [2.092, 7.518, 6.338], [8.942, 9.605, 8.578], [4.738, 3.371, 6.704], [8.505, 0.425, 11.965], [9.838, 1.288, 9.902], [7.131, 2.637, 8.241], [1.788, 3.089, 7.763], [10.169, 7.28, 12.224], [5.706, 2.26, 7.474], [6.842, 6.506, 6.342], [7.081, 5.083, 10.525], [4.126, 9.139, 10.724], [1.354, 0.178, 12.246], [4.692, 5.792, 15.37], [5.766, 7.133, 11.418], [1.376, 5.219, 12.039], [1.893, 7.553, 10.768], [3.794, 7.93, 13.334], [1.665, 10.126, 10.746], [10.164, 8.295, 13.47], [0.737, 6.52, 11.305], [1.808, 2.898, 6.126], [3.081, 8.616, 6.985], [2.174, 0.097, 19.779], [2.123, 9.038, 23.51], [5.895, 1.982, 16.894], [5.623, 9.036, 23.506], [5.75, 7.968, 19.23], [0.43, 6.772, 19.364], [2.086, 8.011, 19.498], [3.874, 2.638, 23.073], [2.234, 3.192, 16.432], [3.732, 1.406, 19.349], [7.667, 8.232, 17.537], [3.105, 6.069, 15.304], [3.876, 4.108, 21.682], [7.375, 4.107, 21.691], [5.672, 4.516, 18.017], [2.132, 6.595, 23.455], [2.12, 5.505, 19.9], [0.373, 4.111, 21.694], [7.372, 2.634, 23.077], [9.056, 0.086, 19.885], [5.609, 0.619, 19.738], [9.122, 6.594, 23.462], [3.881, 7.006, 19.388], [2.097, 9.434, 17.925], [5.633, 9.661, 15.815], [0.385, 8.192, 17.674], [3.791, 5.582, 17.983], [2.127, 3.786, 23.502], [7.377, 1.382, 21.491], [4.049, 2.292, 16.222], [3.881, 6.636, 21.496], [0.365, 1.385, 21.496], [5.623, 6.713, 16.343], [5.626, 5.225, 21.979], [0.371, 9.356, 21.697], [7.376, 6.634, 21.5], [7.1, 3.304, 18.851], [3.872, 9.356, 21.69], [9.121, 3.785, 23.51], [9.266, 9.412, 18.207], [2.226, 4.228, 18.174], [3.874, 7.887, 23.083], [4.14, 9.883, 14.235], [0.373, 7.89, 23.09], [9.123, 5.226, 21.986], [3.349, 0.717, 17.452], [5.624, 1.342, 23.442], [7.373, 7.886, 23.087], [3.872, 1.381, 21.491], [9.471, 2.455, 19.107], [7.375, 9.354, 21.692], [5.624, 6.592, 23.456], [7.466, 6.923, 19.383], [0.372, 2.638, 23.08], [9.129, 5.475, 19.873], [5.624, 10.47, 21.973], [0.375, 6.637, 21.505], [9.121, 9.037, 23.514], [2.122, 10.473, 21.979], [5.62, 3.784, 23.503], [9.017, 4.164, 18.215], [0.404, 5.191, 17.994], [7.915, 0.391, 17.621], [9.207, 7.971, 19.638], [2.121, 1.346, 23.447], [9.121, 10.474, 21.98], [7.481, 1.417, 19.327], [2.126, 5.227, 21.98], [3.853, 8.422, 17.81], [9.119, 1.343, 23.454], [9.084, 3.888, 16.285], [5.644, 5.494, 19.814], [2.287, 7.577, 14.808], [7.482, 5.578, 17.836], [8.243, 6.358, 15.464], [7.954, 0.749, 14.753], [0.386, 0.284, 17.861], [4.183, 3.128, 18.384], [5.682, 8.388, 17.253], [4.564, 1.436, 14.426], [0.464, 1.404, 19.471], [7.697, 10.119, 13.348], [8.617, 8.562, 13.886], [0.474, 7.496, 14.64], [2.704, 9.214, 15.533], [6.81, 0.624, 16.134], [1.898, 2.626, 19.353], [3.835, 5.637, 11.795], [4.689, 2.308, 12.65], [4.984, 4.272, 15.934], [10.362, 2.034, 15.317]]}, "structure_after_r2SCAN": {"cell_angstrom": [10.5, 10.5, 29.0], "elements": "O Si O Si O O Si Si O Si O Si O O O O Si O O O O Si Si O O O Si O O O O O Si O O O O Si O O O O Si O O Si Si Si O O O Si O O Si O O O O O O Si Si O O O O O Si Si Si Si O O O O O Hf O Hf O Hf O O O O Hf O O O Hf O O O Hf Hf O O O O O Hf O O O Hf O O O O O Hf Hf Hf Hf Hf Hf O O Hf O O O O Hf Hf O Hf O O Hf O Hf O O O O Hf Hf Hf O O O O Ga O Ba O O O Ga O Ga Ga O O O Ga O O Ga O Ba", "tags": "1100011110000011101010000110011010101000100101000000110010011111111111001212111211112212122112111112212212221221121221222122121222221111221212111111111111111111111", "positions_angstrom": [[2.767, 0.319, 13.079], [9.497, 1.62, 11.368], [5.775, 4.204, 5.746], [0.482, 7.724, 6.39], [7.397, 4.171, 7.756], [2.758, 3.78, 10.2], [5.375, 10.166, 11.093], [4.716, 6.768, 12.45], [6.254, 3.371, 12.312], [7.151, 4.893, 6.31], [1.87, 5.605, 8.625], [2.647, 4.184, 8.635], [4.549, 8.046, 6.648], [10.038, 4.964, 7.621], [6.925, 2.606, 9.827], [3.237, 3.373, 12.742], [6.532, 6.526, 10.004], [0.224, 9.252, 5.845], [7.75, 7.584, 9.754], [6.677, 8.81, 7.76], [5.93, 9.805, 12.663], [1.114, 0.074, 6.298], [10.056, 5.0, 5.99], [2.691, 8.866, 8.551], [0.391, 0.531, 7.666], [0.453, 1.571, 12.204], [2.796, 4.478, 11.676], [0.072, 7.45, 7.965], [1.223, 1.496, 5.517], [10.288, 5.923, 10.144], [0.481, 9.703, 13.091], [8.544, 4.627, 5.486], [2.614, 8.937, 10.159], [0.797, 4.043, 5.51], [4.81, 1.148, 11.181], [3.434, 2.932, 5.801], [6.616, 9.983, 10.07], [5.918, 7.465, 7.279], [4.088, 4.281, 7.9], [10.306, 6.548, 5.508], [5.465, 6.015, 13.685], [8.363, 1.619, 7.851], [0.286, 5.98, 8.646], [8.784, 3.096, 11.562], [2.669, 10.062, 6.351], [7.26, 3.57, 11.084], [9.507, 0.617, 8.474], [7.537, 9.067, 9.106], [5.611, 6.534, 8.571], [2.092, 7.518, 6.338], [8.942, 9.605, 8.578], [4.738, 3.371, 6.704], [8.58, 0.376, 11.772], [9.918, 1.36, 9.842], [7.131, 2.637, 8.241], [1.788, 3.089, 7.763], [10.154, 7.313, 12.185], [5.706, 2.26, 7.474], [6.842, 6.506, 6.342], [7.142, 5.107, 10.51], [4.135, 9.165, 10.693], [1.416, 0.219, 12.221], [4.848, 5.918, 15.232], [5.806, 7.191, 11.327], [1.405, 5.268, 12.055], [1.885, 7.589, 10.76], [3.845, 7.983, 13.223], [1.698, 10.165, 10.723], [10.22, 8.338, 13.431], [0.744, 6.546, 11.293], [1.808, 2.898, 6.126], [3.081, 8.616, 6.985], [2.528, 0.176, 19.465], [2.5, 9.131, 23.182], [6.245, 2.207, 16.636], [6.0, 9.129, 23.177], [6.108, 8.03, 18.986], [0.776, 6.86, 19.037], [2.436, 8.077, 19.184], [4.251, 2.731, 22.744], [2.549, 3.288, 16.168], [4.088, 1.456, 19.037], [7.968, 8.334, 17.27], [3.25, 6.139, 15.209], [4.253, 4.201, 21.353], [7.753, 4.2, 21.362], [6.057, 4.497, 17.755], [2.509, 6.688, 23.126], [2.486, 5.595, 19.583], [0.75, 4.204, 21.365], [7.75, 2.727, 22.748], [9.457, 0.186, 19.544], [5.988, 0.706, 19.407], [9.5, 6.687, 23.133], [4.246, 7.092, 19.081], [2.437, 9.493, 17.615], [5.871, 9.837, 15.595], [0.736, 8.258, 17.38], [4.183, 5.663, 17.683], [2.504, 3.879, 23.173], [7.755, 1.474, 21.162], [4.341, 2.421, 15.979], [4.259, 6.729, 21.167], [0.743, 1.478, 21.167], [5.868, 6.932, 15.979], [6.003, 5.318, 21.65], [0.748, 9.449, 21.368], [7.754, 6.727, 21.171], [7.518, 3.394, 18.621], [4.249, 9.449, 21.361], [9.499, 3.878, 23.181], [9.605, 9.465, 17.871], [2.584, 4.32, 17.911], [4.252, 7.98, 22.754], [4.288, 9.945, 14.139], [0.75, 7.982, 22.761], [9.501, 5.319, 21.657], [3.708, 0.809, 17.123], [6.002, 1.435, 23.114], [7.751, 7.979, 22.758], [4.25, 1.474, 21.162], [9.866, 2.539, 18.691], [7.753, 9.446, 21.363], [6.002, 6.685, 23.127], [7.817, 6.98, 19.034], [0.749, 2.731, 22.752], [9.472, 5.563, 19.529], [6.002, 10.563, 21.644], [0.753, 6.73, 21.176], [9.499, 9.13, 23.186], [2.499, 10.566, 21.65], [5.998, 3.877, 23.174], [9.383, 4.268, 17.856], [0.761, 5.259, 17.689], [8.262, 0.484, 17.296], [9.552, 8.055, 19.315], [2.499, 1.439, 23.118], [9.499, 10.566, 21.651], [7.868, 1.5, 19.016], [2.504, 5.32, 21.651], [4.237, 8.558, 17.575], [9.497, 1.436, 23.124], [9.388, 3.935, 15.935], [6.036, 5.543, 19.5], [2.384, 7.608, 14.676], [7.796, 5.641, 17.436], [8.206, 6.008, 14.827], [8.161, 0.889, 14.467], [0.74, 0.354, 17.507], [4.499, 3.206, 18.137], [6.047, 8.515, 16.991], [4.751, 1.481, 14.232], [0.82, 1.469, 19.125], [7.786, 10.145, 13.206], [8.672, 8.6, 13.835], [0.576, 7.516, 14.54], [2.845, 9.229, 15.425], [7.082, 0.788, 15.89], [2.25, 2.689, 19.045], [3.843, 5.71, 11.623], [4.746, 2.362, 12.52], [5.281, 4.403, 15.711], [10.713, 1.996, 15.167]]}, "run_times": ["melt and quench of 2 cells with the learned potential PET-MAD, 64 runs (163 atoms): 2,168 to 7,586 s each on 4 vCPUs (AMD EPYC, Intel Xeon).", "r²SCAN relaxation, 128 runs (163 atoms): 116 to 710 s each on 16 vCPUs (AMD EPYC, Intel Xeon).", "HSE06 single point, 4 runs (163 atoms): 454 to 679 s each on 16 vCPUs (AMD EPYC)."]}